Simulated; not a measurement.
{"formula": "K2MnSe2", "space_group": "Ibam", "property": "magnetic ordering temperature, exchange couplings and magnons", "method": {"name": "r²SCAN linear response, with a classical Monte Carlo", "program": "The DFT code and UppASD 6.0.2", "known_error": "On insulators it came within a fifth of the measured ordering temperature for 10 of 16 in our first test, but within a quarter for only 3 of 11 in a second, where it gave 0.5 to 5 times the measured one."}, "notes": ["These values belong to the calculated collinear order, which may well not be the real one, and another order would have others.", "The spins are turned slightly, with all the electrons free to relax, and the energy is mapped on E = −Σ J e·e over pairs of unit vectors, so a positive J favours parallel spins.", "The response is on a k-mesh of 75 points, with 112 empty bands and a smearing of 0.05 eV.", "The model leaves out anisotropy, which can hold a collinear order against a small gain.", "The Curie–Weiss temperature is much rougher than an ordering temperature, and can have the wrong sign where couplings compete.", "A coupling's neighbours are the number of such pairs that an atom of its first site has, on average.", "With the same couplings, quantum spins S would have mean-field and Curie–Weiss temperatures (S + 1)/S times as large as these classical ones.", "For Cr, Mn, Fe and Ni, r²SCAN's couplings are about 1.1 to 1.7 times too strong (judging by Alaei et al., arXiv:2504.15764). Classical spins order too low, which partly hides that in the temperature.", "The remaining notes are on the crystal's structure and ground state.", "Without a U, the gap in r²SCAN+rVV10 of a compound with moments on an open d shell can be several times too narrow.", "r²SCAN+rVV10 can choose the wrong magnetic order, or give one to a crystal that really has none."], "caution": "Some of these results are doubtful; see the notes after them.", "structure": {"cell": {"a": 7.065, "b": 13.13, "c": 6.327}, "sites": [["K", "8j", 0.1634, 0.3543, 0], ["Mn", "4a", 0, 0, 0.25], ["Se", "8j", 0.1981, 0.1061, 0]], "relaxed_in": "r²SCAN+rVV10", "starting_structure": "a measured one from the Crystallography Open Database"}, "values": {"neel_temperature_K": null, "mean_field_temperature_K": 682, "curie_weiss_temperature_K": -702, "model_keeps_the_order": false, "magnon_bandwidth_meV": null, "mean_spins_with_what_they_induce_μB": {"Mn": 4.85}, "chief_couplings": [{"pair": "Mn–Mn", "distance_Å": 3.16, "neighbours": 2, "spins": "opposed", "J_meV": -89.2}, {"pair": "Mn–Mn", "distance_Å": 6.33, "neighbours": 2, "spins": "parallel", "J_meV": -1.3}, {"pair": "Mn–Mn", "distance_Å": 9.49, "neighbours": 6, "spins": "33% opposed", "J_meV": -0.06}, {"pair": "Mn–Mn", "distance_Å": 9.78, "neighbours": 4, "spins": "opposed", "J_meV": -0.09}, {"pair": "Mn–Mn", "distance_Å": 9.78, "neighbours": 4, "spins": "opposed", "J_meV": 0.0}]}, "measured": ["The measured magnetic order is antiferromagnetic, in an incommensurate cycloid, at 10 K, by neutron diffraction, on a powder (Bhutani et al., arXiv:1905.03318, 2019).", "The measured Néel temperature is 18 ± 2 K, by neutron diffraction, on a powder (Bhutani et al., arXiv:1905.03318, 2019).", "A real order can be non-collinear, or repeat over a longer distance than any of the few arrangements that are calculated."], "ground_state": {"method": "r²SCAN+rVV10", "program": "dft", "energy_above_hull_meV_per_atom": 0, "magnetic_order": "antiferromagnetic"}, "notes_on_the_results": {"notes": ["In this calculation it is an insulator.", "All of one atom's couplings add up to: Mn +176 meV. In such a sum each counts as positive where it favours this order. The model fades them out between 7 and 14 Å, and each sum is of the faded ones, though the chief couplings are given whole. In the model, parallel spins lie 179 meV per spin above this order, with the structure held.", "Cooled in UppASD, the model ends in a spiral or canted state, 0.11 meV per spin below this order. That gain is 0.1% of the cooled state's energy. In that state the Mn–Mn pairs at 9.49 Å that are parallel in this order have a mean cosine of −0.81, and the Mn–Mn pairs at 9.78 Å that are opposed in this order have a mean cosine of −0.30.", "In a classical Monte Carlo (UppASD) the cooled state orders at 35 K, against 682 K in mean field. Since that state isn't the collinear order that was calculated, only the mean-field figure, which is nearly the same for both, is given as a value. Its couplings of over a twentieth of the strongest join the spins only into chains. The Monte Carlo's figure then rests on what little holds the order together, and on the shape of the sample that was simulated, so it isn't given as a value. Whether and where the real crystal orders would also depend on quantum fluctuations and on the anisotropy, which is left out."]}, "run_times": {"this_property": ["r²SCAN single point (10 atoms, 48 k-points, spin-polarised, light settings): 20 s on 4 vCPUs (AMD EPYC).", "r²SCAN single point with exchange couplings (10 atoms, 75 k-points, spin-polarised): 99 s on 16 vCPUs (AMD EPYC).", "UppASD, classical Heisenberg Monte Carlo temperature scan with the model's ground state and spin waves (2 spins and 76 couplings per cell, supercells of some thousands of spins): 27 s on 16 vCPUs (AMD EPYC).", "Together these used 35 vCPU-minutes."]}}